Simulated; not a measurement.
{"property": "migration barrier of a dopant or an impurity", "host": "GaSb", "host_structure": "zinc-blende", "guest": "Ag", "defect": "interstitial Ag", "charge": 1, "unpaired_electrons": 0, "choice_of_charge": "A rough first look in r²SCAN tried the charges +2, +1 and 0, and set aside +2 and 0, for which it had no lowest form that held its carriers. This one was taken as the only one left. It needn't be the stable one at a given Fermi level.", "definition": "The highest point of the lowest path that was found on which the guest can travel without end in at least one direction, counted from the defect's lowest form (a form is a relaxed local minimum), at a fixed charge and spin. As for diffusion in equilibrium, the path needn't pass through that form, though a guest that starts there has to get out of it first. The guest may take a host atom's site while that atom stays beside it (within 3.3 Å for the lowest form, unless the path has a lower one, and about 4.7 Å on the way, or 0.3 Å more in the larger cell). It leaves out the energy to form the defect, and any trapping at others.", "method": "Plane-wave PAW DFT in our DFT code, on the host's r²SCAN lattice, with the supercell fixed and all atoms free. Forms were relaxed from many starts and joined by climbing-image elastic bands, in r²SCAN at 420 eV, in 64 sites with 2×2×2 k-points. The search then went on from its low forms and hops in 128 sites with one mean-value k-point. In all it took 47 relaxations and 11 bands in r²SCAN. r²SCAN's barrier is from single points on the deciding structures, at 520 eV with 2×2×2 k-points. HSE06's adds to each of those the change from r²SCAN to HSE06 in the 64-site cell, where both relaxed the forms and the bands. HSE06 had no search of its own. The barrier has no spin polarisation. Single points at 420 eV, with the searches' k-points, then tested the lowest form and the highest saddle against r²SCAN's triplet and, if that lay under 2.5 eV above, against a start with opposite spins. Warnings about magnetism can come from those. A charged cell has a uniform background, and no correction, which would nearly cancel in a barrier. There is no zero-point, thermal, spin–orbit or added dispersion term.", "known_errors": "Against measured barriers of interstitials, r²SCAN missed 13 in covalent semiconductors, mostly silicon, by 0.11 eV on average (at worst 0.75 too low); 5 of H, Li and He in TiO₂, SnO₂ and In₂O₃ by 0.42 eV on average (at worst 1.15 too low); and 10 loosely measured ones, most in nitrides, by 0.43 eV on average (at worst 1.15 too low). HSE06 did about as well. None was of a halogen or in HfO₂, ZrO₂ or Al₂O₃, and a measured barrier can include trapping or be along a harder direction. The search can miss a lower form or path. A second one, with other random starts and twice the effort, moved 3 of 97 barriers by over 0.1 eV. VASP, on the same structures, came within 0.02 eV of 18 r²SCAN barriers of closed-shell defects in hosts with a gap, on average, and 0.11 at worst.", "migration_barrier_eV": {"r2SCAN": 0.24, "HSE06": 0.28}, "r2SCAN_barrier_is_for_travel": "in all three dimensions", "directions": {"about": "These are r²SCAN's as relaxed, and those by extent count from form A. Directions and planes are in the conventional cell, and stand for their equivalents, which together may span more dimensions than one path does. All but the lowest had a lighter search, and so are upper bounds.", "r2SCAN_barriers_by_extent_of_travel_eV": {"in all three dimensions": 0.22}}, "path": {"about": "Structures and energies here are r²SCAN's as relaxed, before the final single points, and energies count from form A. A letter stands for all of a form's copies by symmetry, and a hop may be taken either way. Up to five of the lowest forms are listed, with those on the path. Other atoms than those named may lie well off their sites.", "forms": {"A": {"r2SCAN_energy_eV": 0.0, "is": "Ag between the sites. Nearest to the guest are 4 Ga at 2.75 Å and 6 Sb at 3.09 to 3.13 Å."}, "B": {"r2SCAN_energy_eV": 0.19, "is": "Ag between the sites. Nearest to the guest are 4 Sb at 2.77 to 2.81 Å and 6 Ga at 3.01 to 3.18 Å."}}, "hops": [{"hop": 1, "between": ["A", "B"], "largest_moves": "Ag by 2.6 Å", "r2SCAN_energies_along_it_eV": [0.0, 0.08, 0.17, 0.22, 0.2, 0.19], "is_the_highest": true}], "a_sequence_of_hops_that_repeats": [1, 1], "at_the_highest_saddle": "Nearest to the guest are 3 Sb at 2.72 Å, 3 Ga at 2.76 to 2.78 Å and 1 Sb at 3.27 Å."}, "r2SCAN_as_relaxed_by_sites_in_the_supercell_eV": {"64": 0.24, "128": 0.22, "64, for the larger cell's form and saddle": 0.24}, "structures": {"about": "The cells are the host's r²SCAN ones. The atoms are those within 4.5 Å of the guest, in Å from it, as r²SCAN relaxed them. The saddle needn't lie beside the lowest form.", "space_group": "F-43m (216)", "conventional_cell_ang": [[6.132, 0.0, 0.0], [0.0, 6.132, 0.0], [0.0, 0.0, 6.132]], "supercell_ang": [[0.0, 12.265, 12.265], [12.265, 0.0, 12.265], [12.265, 12.265, 0.0]], "lowest_form": ["Ag 0.00 0.00 0.00", "Ga 1.57 1.59 -1.59", "Ga 1.57 -1.59 1.59", "Ga -1.60 1.58 1.58", "Ga -1.60 -1.58 -1.58", "Sb 3.09 0.00 0.00", "Sb -0.02 0.01 -3.11", "Sb -0.02 -3.11 0.01", "Sb -0.01 3.11 -0.01", "Sb -0.02 -0.01 3.11", "Sb -3.13 0.00 0.00"], "highest_saddle": ["Ag 0.00 0.00 0.00", "Sb -1.21 -2.10 1.23", "Sb -1.21 1.23 -2.10", "Sb 2.10 1.22 1.22", "Ga -2.69 -0.43 -0.43", "Ga 0.44 -0.44 2.71", "Ga 0.44 2.71 -0.44", "Sb 1.90 -1.88 -1.89", "Ga 0.39 -3.52 -0.38", "Ga 0.39 -0.38 -3.52", "Ga 3.52 -0.38 -0.38", "Sb -4.18 1.12 1.12", "Sb -1.11 1.12 4.19", "Sb -1.11 4.19 1.12"]}, "warnings_in_any_run_including_those_set_aside": {"cutoff_below_recommended": "The cutoff of 420 eV is below the recommended 500 eV.", "lost_moment": "An atom or the cell lost its initial magnetic moment.", "neb_end_point": "The first end point is at least 0.185 eV higher than another geometry on the same side of the energy maximum, so the barrier from this end point is underestimated.", "no_starting_moments": "The calculation may have missed a lower-energy magnetic state."}, "run_times": ["a first look at one charge, with several r²SCAN relaxations side by side, in our DFT code (65 atoms): 1,273 s on 16 vCPUs (AMD EPYC).", "a stretch of the search, which is many r²SCAN relaxations and elastic bands, in our DFT code, 2 runs (65 to 129 atoms): 961 to 5,629 s each on 16 vCPUs (AMD EPYC).", "r²SCAN single point, in our DFT code, 2 runs (65 atoms): 87 to 88 s each on 16 vCPUs (AMD EPYC).", "r²SCAN single point, at the higher cutoff and on the finer mesh, in our DFT code, 3 runs (129 atoms): 155 to 257 s each on 16 vCPUs (AMD EPYC).", "relaxations in r²SCAN and then in HSE06, in our DFT code, 2 runs (65 atoms): 479 to 487 s each on 16 vCPUs (AMD EPYC).", "elastic bands in r²SCAN and then in HSE06, with their ends' relaxations, in our DFT code (65 atoms): 832 s on 32 vCPUs (AMD EPYC).", "HSE06 single point, in our DFT code (65 atoms): 370 s on 16 vCPUs (AMD EPYC).", "r²SCAN single points that test a closed shell against spin-polarised states, in our DFT code (129 atoms): 501 s on 16 vCPUs (AMD EPYC).", "r²SCAN and HSE06 single points that test a closed shell against spin-polarised states, in our DFT code, 2 runs (65 atoms): 2,176 to 2,307 s each on 16 vCPUs (AMD EPYC)."]}